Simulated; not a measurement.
{"formula": "CaYAgTe3", "space_group": "Pnma", "property": "phonon spectrum", "method": {"name": "harmonic phonons by finite displacements in r²SCAN+rVV10", "program": "The DFT code for the forces and phonopy 4.13 for the interpolation, with our own scripts for the force constants and sums", "known_error": "In our tests of r²SCAN on insulators without moments, the highest optical frequency at Γ, without any longitudinal shift, was typically 1.3% from the measured one (91 crystals) and the entropy at 298 K 1.2% (62), with nine in ten within about 6 and 4%, but one soft polar mode was 30% too low."}, "notes": ["The force constants are from frozen waves at 8 distinct wavevectors, on a superlattice that is at least 8 Å across.", "The LO–TO splitting is from Born charges and ε∞ found by perturbation theory with r²SCAN.", "The optical frequencies at Γ are without the shift of the longitudinal modes.", "On a superlattice under 10 Å across the displacements may be off by 5% or more, since it has few of the long waves on which they rest.", "The sums over the modes are given whether or not the crystal survives to each temperature, and leave out anharmonicity and thermal expansion.", "An instability between the calculated wavevectors could be missed, as could a weak one to a uniform strain.", "The Debye temperature is that of a Debye spectrum with the same mean frequency, and can lie far from the usual one, which rests on the sound waves.", "The dispersion's lines are in the reciprocal axes of the conventional cell, and run from Γ up to the wave that doubles the primitive cell. A point with * is interpolated, which is least sure for the lowest branches, and can make a real mode imaginary. At ζ = 0 the longitudinal modes have their shift for that direction. On a superlattice under 10 Å across, a low mode with * can be off by half or more, as one was in our test of HfVGe.", "Wavevectors q are in the reciprocal axes of the conventional cell.", "The values leave out spin–orbit coupling.", "The remaining notes are on the crystal's structure and ground state.", "r²SCAN+rVV10 puts Cu's and Ag's filled d levels too high, so such a compound's gap is typically 0.6 to 1.1 eV too narrow, and can close.", "With spin–orbit coupling a gap in r²SCAN+rVV10 is usually too narrow, so it needn't be nearer the real one than the gap without."], "caution": "The crystal's structure or ground state is in some doubt; see the notes after the results.", "values": {"has_imaginary_modes": false, "highest_frequency_cm-1": 202, "optical_frequencies_at_gamma_cm-1": [18, 34, 40, 42, 43, 45, 47, 47, 49, 53, 57, 58, 61, 63, 63, 66, 71, 73, 82, 87, 87, 89, 93, 94, 94, 95, 95, 96, 98, 98, 98, 100, 106, 112, 114, 114, 117, 119, 119, 124, 124, 126, 126, 127, 128, 129, 130, 133, 133, 137, 137, 141, 146, 149, 151, 151, 151, 152, 153, 155, 155, 160, 163, 170, 180, 181, 189, 190, 196], "highest_longitudinal_frequency_at_gamma_cm-1": 202, "frequencies_at_zone_boundary_cm-1": {"q = (1/2, 0, 0)": [13, 13, 23, 23, 33, 33, 43, 43, 45, 45, 48, 48, 54, 54, 59, 59, 63, 63, 66, 66, 77, 77, 87, 87, 87, 87, 94, 94, 96, 96, 97, 97, 97, 97, 112, 112, 114, 114, 117, 117, 117, 117, 121, 121, 127, 127, 130, 130, 130, 130, 131, 131, 139, 139, 142, 142, 150, 150, 152, 152, 155, 155, 156, 156, 165, 165, 180, 180, 185, 185, 198, 198], "q = (0, 0, 1/2)": [22, 22, 27, 27, 38, 38, 42, 42, 43, 43, 49, 49, 55, 55, 61, 61, 63, 63, 64, 64, 76, 76, 86, 86, 87, 87, 92, 92, 94, 94, 97, 97, 98, 98, 107, 107, 114, 114, 117, 117, 121, 121, 124, 124, 128, 128, 128, 128, 130, 130, 133, 133, 136, 136, 145, 145, 150, 150, 152, 152, 152, 152, 159, 159, 171, 171, 182, 182, 184, 184, 190, 190], "q = (1/2, 0, 1/2)": [29, 29, 29, 29, 32, 32, 36, 36, 39, 39, 55, 55, 55, 55, 58, 58, 63, 63, 65, 65, 77, 77, 87, 87, 89, 89, 91, 91, 92, 92, 97, 97, 97, 97, 106, 106, 114, 114, 117, 117, 121, 121, 123, 123, 129, 129, 130, 130, 130, 130, 131, 131, 137, 137, 144, 144, 150, 150, 151, 151, 152, 152, 159, 159, 171, 171, 178, 178, 187, 187, 191, 191], "q = (0, 1/2, 0)": [46, 46, 50, 50, 56, 56, 56, 56, 65, 65, 66, 66, 68, 68, 68, 68, 70, 70, 74, 74, 87, 87, 87, 87, 95, 95, 97, 97, 101, 101, 102, 102, 104, 104, 106, 106, 114, 114, 115, 115, 121, 121, 125, 125, 127, 127, 130, 130, 132, 132, 136, 136, 141, 141, 142, 142, 150, 150, 152, 152, 155, 155, 156, 156, 166, 166, 170, 170, 178, 178, 192, 192], "q = (0, 1/2, 1/2)": [46, 46, 50, 50, 56, 56, 56, 56, 64, 64, 64, 64, 67, 67, 70, 70, 74, 74, 75, 75, 83, 83, 89, 89, 92, 92, 98, 98, 100, 100, 102, 102, 104, 104, 107, 107, 115, 115, 116, 116, 123, 123, 125, 125, 126, 126, 127, 127, 130, 130, 135, 135, 142, 142, 143, 143, 149, 149, 152, 152, 155, 155, 155, 155, 167, 167, 170, 170, 179, 179, 193, 193], "q = (1/2, 1/2, 1/2)": [48, 48, 48, 48, 56, 56, 56, 56, 64, 64, 64, 64, 69, 69, 69, 69, 74, 74, 74, 74, 87, 87, 87, 87, 95, 95, 95, 95, 101, 101, 101, 101, 104, 104, 104, 104, 115, 115, 115, 115, 123, 123, 123, 123, 127, 127, 127, 127, 133, 133, 133, 133, 142, 142, 142, 142, 150, 150, 150, 150, 155, 155, 155, 155, 168, 168, 168, 168, 187, 187, 187, 187], "q = (1/2, 1/2, 0)": [48, 48, 48, 48, 56, 56, 56, 56, 66, 66, 66, 66, 68, 68, 68, 68, 71, 71, 71, 71, 87, 87, 87, 87, 96, 96, 96, 96, 102, 102, 102, 102, 105, 105, 105, 105, 114, 114, 114, 114, 124, 124, 124, 124, 129, 129, 129, 129, 133, 133, 133, 133, 142, 142, 142, 142, 150, 150, 150, 150, 156, 156, 156, 156, 167, 167, 167, 167, 186, 186, 186, 186]}, "dispersion_cm-1": {"(ζ, 0, 0)": {"ζ = 0": [0, 0, 0, 18, 34, 40, 43, 43, 45, 47, 47, 49, 53, 57, 58, 61, 63, 63, 66, 71, 73, 82, 87, 87, 89, 93, 94, 94, 95, 95, 96, 97, 98, 98, 100, 106, 112, 114, 114, 117, 119, 119, 124, 124, 126, 127, 128, 129, 129, 130, 133, 133, 137, 141, 143, 146, 149, 151, 151, 152, 153, 155, 155, 160, 163, 165, 180, 181, 182, 190, 196, 200], "ζ = 1/4*": [7, 12, 17, 19, 32, 38, 42, 43, 45, 46, 46, 51, 56, 56, 56, 60, 63, 63, 66, 69, 72, 83, 85, 87, 88, 90, 91, 95, 96, 96, 96, 97, 98, 98, 106, 109, 114, 114, 115, 117, 118, 118, 121, 125, 127, 127, 128, 129, 129, 130, 132, 132, 137, 141, 143, 144, 150, 151, 151, 153, 153, 155, 155, 158, 164, 165, 180, 180, 183, 188, 197, 199], "ζ = 1/2": [13, 13, 23, 23, 33, 33, 43, 43, 45, 45, 48, 48, 54, 54, 59, 59, 63, 63, 66, 66, 77, 77, 87, 87, 87, 87, 94, 94, 96, 96, 97, 97, 97, 97, 112, 112, 114, 114, 117, 117, 117, 117, 121, 121, 127, 127, 130, 130, 130, 130, 131, 131, 139, 139, 142, 142, 150, 150, 152, 152, 155, 155, 156, 156, 165, 165, 180, 180, 185, 185, 198, 198]}, "(0, ζ, 0)": {"ζ = 0": [0, 0, 0, 18, 34, 40, 42, 43, 45, 47, 47, 49, 53, 57, 58, 61, 63, 63, 66, 71, 73, 82, 87, 87, 89, 94, 94, 94, 95, 95, 96, 98, 98, 98, 100, 106, 112, 114, 114, 117, 119, 119, 124, 124, 126, 127, 128, 128, 129, 130, 133, 133, 137, 137, 141, 146, 149, 151, 151, 152, 153, 155, 155, 160, 163, 170, 180, 181, 189, 190, 196, 202], "ζ = 1/4*": [35, 36, 37, 41, 44, 48, 53, 54, 56, 59, 61, 64, 64, 66, 67, 70, 72, 74, 75, 77, 78, 78, 79, 80, 89, 94, 95, 96, 96, 101, 101, 103, 104, 109, 109, 110, 112, 114, 117, 118, 119, 120, 122, 125, 126, 127, 127, 128, 128, 128, 131, 137, 145, 146, 147, 149, 150, 153, 153, 156, 156, 158, 159, 163, 163, 167, 170, 170, 171, 173, 175, 200], "ζ = 1/2": [46, 46, 50, 50, 56, 56, 56, 56, 65, 65, 66, 66, 68, 68, 68, 68, 70, 70, 74, 74, 87, 87, 87, 87, 95, 95, 97, 97, 101, 101, 102, 102, 104, 104, 106, 106, 114, 114, 115, 115, 121, 121, 125, 125, 127, 127, 130, 130, 132, 132, 136, 136, 141, 141, 142, 142, 150, 150, 152, 152, 155, 155, 156, 156, 166, 166, 170, 170, 178, 178, 192, 192]}, "(0, 0, ζ)": {"ζ = 0": [0, 0, 0, 18, 34, 40, 42, 43, 45, 47, 47, 49, 53, 57, 58, 61, 63, 63, 66, 71, 73, 82, 87, 87, 89, 93, 94, 94, 95, 95, 96, 97, 98, 98, 100, 106, 112, 114, 117, 119, 119, 121, 124, 124, 126, 126, 127, 128, 129, 131, 133, 133, 137, 137, 146, 149, 149, 151, 151, 151, 153, 155, 155, 160, 163, 170, 180, 181, 187, 189, 190, 197], "ζ = 1/4*": [10, 14, 23, 28, 34, 34, 40, 41, 46, 46, 47, 52, 52, 56, 59, 62, 63, 63, 66, 67, 78, 81, 83, 85, 88, 88, 93, 93, 95, 95, 97, 98, 98, 98, 101, 112, 114, 114, 117, 117, 118, 122, 123, 124, 126, 127, 128, 128, 129, 131, 133, 133, 137, 137, 146, 147, 150, 150, 152, 152, 153, 153, 156, 162, 164, 173, 179, 182, 187, 187, 189, 194], "ζ = 1/2": [22, 22, 27, 27, 38, 38, 42, 42, 43, 43, 49, 49, 55, 55, 61, 61, 63, 63, 64, 64, 76, 76, 86, 86, 87, 87, 92, 92, 94, 94, 97, 97, 98, 98, 107, 107, 114, 114, 117, 117, 121, 121, 124, 124, 128, 128, 128, 128, 130, 130, 133, 133, 136, 136, 145, 145, 150, 150, 152, 152, 152, 152, 159, 159, 171, 171, 182, 182, 184, 184, 190, 190]}}, "density_of_states": {"bin_width_cm-1": 20, "percent_of_modes": [0, 4, 11, 15, 13, 14, 16, 15, 8, 4, 0]}, "mean_frequency_cm-1": 109, "mean_frequency_by_element_cm-1": {"Ag": 85, "Ca": 137, "Y": 132, "Te": 100}, "debye_temperature_of_the_mean_frequency_K": 209, "widest_gap_cm-1": 0, "zero_point_energy_meV_per_atom": 20.3, "vibrational_free_energy_meV_per_atom": {"50 K": 19, "100 K": 12, "200 K": -16, "298 K": -56, "600 K": -222, "1000 K": -503}, "vibrational_entropy_J_per_K_mol_atoms": {"50 K": 7.3, "100 K": 18.7, "200 K": 34.0, "298 K": 43.6, "600 K": 60.8, "1000 K": 73.5}, "isochoric_heat_capacity_J_per_K_mol_atoms": {"50 K": 12.3, "100 K": 20.1, "200 K": 23.5, "298 K": 24.3, "600 K": 24.8, "1000 K": 24.9}, "isochoric_specific_heat_at_298_K_J_per_g_K": 0.235, "mean_on_site_force_constant_N_per_m": {"Ag": 54, "Ca": 47, "Y": 102, "Te": 85}, "rms_displacement_along_one_axis_at_298_K_Å": {"Ag": 0.135, "Ca": 0.126, "Y": 0.101, "Te": 0.105}, "rms_displacement_along_one_axis_at_0_K_Å": {"Ag": 0.048, "Ca": 0.059, "Y": 0.042, "Te": 0.04}, "rms_displacement_by_axis_at_298_K_Å": {"Ag": {"a": 0.142, "b": 0.13, "c": 0.133}, "Ca": {"a": 0.12, "b": 0.107, "c": 0.146}, "Y": {"a": 0.105, "b": 0.094, "c": 0.105}, "Te": {"a": 0.104, "b": 0.1, "c": 0.11}}}, "structure": {"cell": {"a": 14.267, "b": 4.287, "c": 11.607}, "sites": [["Ag", "4c", 0.0043, 0.25, 0.0838], ["Ca", "4c", 0.2826, 0.25, 0.554], ["Y", "4c", 0.4919, 0.25, 0.826], ["Te", "4c", 0.1257, 0.25, 0.8797], ["Te", "4c", 0.1482, 0.25, 0.2485], ["Te", "4c", 0.3848, 0.25, 0.0592]], "relaxed_in": "r²SCAN+rVV10", "starting_structure": "a calculated one from the Open Quantum Materials Database"}, "ground_state": {"method": "r²SCAN+rVV10", "program": "dft", "energy_above_hull_meV_per_atom": 1, "magnetic_order": "none"}, "notes_on_the_results": {"notes": ["The zone's boundary is listed only where a wave doubles the cell. The softest mode there has 60% of its kinetic energy on Te, 19% on Ag and 14% on Y, and moves the atoms mostly along c.", "The spectrum has no gap wider than 6 cm⁻¹.", "The remaining notes are on the crystal's structure and ground state.", "The ground state's band edges weren't searched for again with spin–orbit coupling, so its gap with that may be too wide."]}, "run_times": {"this_property": ["r²SCAN+rVV10 single point, 98 runs: from 24 s (24 atoms, 48 k-points) to 4.1 min (48 atoms, 24 k-points) on 16 vCPUs (Intel Xeon), summing to 2.5 h.", "r²SCAN DFPT permittivity and Born charges with their ground state (24 atoms, 40 k-points, further k-points of its own for the field's response): 2.9 min on 16 vCPUs (Intel Xeon).", "phonopy, phonon spectrum and thermal properties from given force constants (24 atoms): 10 s on 4 vCPUs (Intel Xeon).", "phonopy, phonon density of states from given force constants (24 atoms): 2 s on 4 vCPUs (Intel Xeon).", "phonopy, phonon dispersion from given force constants (24 atoms): 2 s on 4 vCPUs (Intel Xeon).", "Together these used 41 vCPU-hours."]}}